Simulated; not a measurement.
{"formula": "Rb2HoPuTe4", "space_group": "P2/m", "property": "magnetic ground state among collinear orders", "method": {"name": "r²SCAN+rVV10", "program": "our DFT code", "known_error": "On compounds of Ce, Yb and the actinides in our tests, it told rightly whether a magnet has a net moment or is an antiferromagnet in 29 of 41, and gave moments to 30 of 43 that have no magnetic order."}, "notes": ["The moments are spins alone, and a site's is that within a sphere whose radius is about 0.4 of its atom's shortest bond.", "Ho is calculated as trivalent, with its 4f electrons held in the core, so their moment and levels are left out. Its PAW file is pslibrary's, regenerated with an added f projector that was set by agreement with VASP.", "A partly filled 5f shell has several states in r²SCAN, and a calculation can end in one that is up to 0.1 eV per atom above the lowest, with another gap and another ranking of the magnetic orders.", "The moments on plutonium are the spins alone, without the orbital moment, which opposes the spin and is usually as large or larger. The real moments on plutonium, and their order, may be quite different, or they may vanish. With five 5f electrons plutonium's real moment is about 1 μB at most, and with six it is zero, so a larger spin here doesn't mean a larger real moment.", "Spin–orbit coupling, which is left out, splits the 5f bands of plutonium, and may change the band gap markedly.", "With moments on an open 5f shell, the gap in r²SCAN+rVV10 was typically one to two thirds of HSE06's in our tests, both without spin–orbit coupling, which may narrow them."], "caution": "Some of these results are doubtful; see the notes after them.", "structure": {"cell": {"a": 7.892, "b": 4.519, "c": 8.793, "beta": 107.23}, "sites": [["Rb", "1a", 0, 0, 0], ["Rb", "1e", 0.5, 0.5, 0], ["Ho", "1f", 0, 0.5, 0.5], ["Pu", "1g", 0.5, 0, 0.5], ["Te", "2m", 0.2271, 0, 0.7012], ["Te", "2n", 0.2585, 0.5, 0.2968]], "relaxed_in": "r²SCAN+rVV10", "starting_structure": "a calculated one from the Alexandria database"}, "values": {"magnetic_order_without_4f_moments": "antiferromagnetic", "kind_of_order_is_decided_in_this_method": true, "net_moment_without_4f_moments_μB_per_formula_unit": 0.0, "site_moments_without_4f_moments_μB": {"Pu": [4.97, -4.97]}, "list_of_orders": [{"order": "the ground state's order (spins opposed in all of the Pu–Pu pairs at 4.55 Å, none at 7.83 Å and none at 8.80 Å)", "energy_meV_per_magnetic_atom": -3.6}, {"order": "spins opposed in all of the Pu–Pu pairs at 4.55 Å, none at 7.83 Å and all at 8.80 Å", "energy_meV_per_magnetic_atom": -3.1}, {"order": "spins opposed in all of the Pu–Pu pairs at 4.55 Å, half at 7.83 Å and half at 8.80 Å", "energy_meV_per_magnetic_atom": -2.6}, {"order": "spins opposed in all of the Pu–Pu pairs at 4.55 Å, half at 7.83 Å and all at 8.80 Å", "energy_meV_per_magnetic_atom": -2.4}, {"order": "parallel spins", "energy_meV_per_magnetic_atom": 0}]}, "ground_state": {"method": "r²SCAN+rVV10", "program": "our DFT code", "energy_above_hull_meV_per_atom": 1}, "notes_on_the_results": {"notes": ["By their coarse meshes of k-points, the list's energies can be several meV off.", "Spins are opposed in all of the Pu–Pu pairs at 4.52 Å. The spins form alternating (010) layers, 4.5 Å apart.", "This is the lowest state found from 11 collinear starts. The list's distances and energies, per Pu, are from rougher runs with fewer k-points, on the structure relaxed from parallel spins. With the two compared states relaxed and with the full k-points, this state lies 7.1 meV per Pu below parallel spins. The list leaves out further states, from −2.2 up.", "A further run with spin–orbit coupling gave no result, since in it the electrons did not reach self-consistency."]}}